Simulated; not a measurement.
{"formula": "La2Zn7In", "space_group": "P-4m2", "property": "phonon-limited electrical resistivity", "method": {"name": "Harmonic phonons and their coupling to the electrons by linear response in r²SCAN, without spin–orbit coupling, and then the Boltzmann equation, whose result our own script scales to the converged plasma energy", "program": "dft", "known_error": "In our tests it gave 0.35 to 1.6 times the measured resistivities of 37 compounds, and typically 0.85 times."}, "notes": ["The mesh of phonons stands for a supercell 12 Å wide. The electrons' smearing of 0.4 eV, with which the phonons were calculated, can hide a weak charge-density wave. For the sums over the Fermi surface, the phonons and their coupling were interpolated onto a much denser mesh.", "The resistivity that is given without an axis is the inverse of the conductivity's mean over directions, the mean free path is a mean too, and the plasma energy a root mean square.", "In our tests on 20 superconductors, λ in r²SCAN was typically 1.5 times the value inferred from experiment."], "caution": "Some of these results are doubtful; see the notes after them.", "values": {"resistivity_300K_microohm_cm": 36, "resistivity_by_axis_300K_microohm_cm": {"a": 32, "c": 50}, "resistivity_rise_300K_percent_per_K": 0.35, "resistivity_77K_microohm_cm": 7.4, "resistivity_of_8nm_wire_along_best_of_three_axes_300K_microohm_cm": 46, "current_weighted_mean_free_path_300K_nm": 4.4, "drude_lifetime_300K_fs": 6.4, "electronic_thermal_conductivity_by_wiedemann_franz_300K_W_per_m_K": 20, "plasma_energy_eV": 4.6, "plasma_energy_by_axis_eV": {"a": 4.9, "c": 3.9}, "root_mean_square_fermi_speed_1e6_m_per_s": 0.52, "states_of_both_spins_at_fermi_level_per_eV_per_atom": 0.61, "electron_phonon_coupling_lambda": 0.67, "transport_electron_phonon_coupling": 0.72, "phonon_energy_below_which_half_of_the_transport_coupling_lies_meV": 10, "phonon_energy_below_which_half_of_the_resistivity_at_77K_lies_meV": 9.5}, "structure": {"cell": {"a": 4.361, "c": 10.607}, "sites": [["La", "2g", 0, 0.5, 0.2388], ["Zn", "1a", 0, 0, 0], ["Zn", "1b", 0.5, 0.5, 0], ["Zn", "1c", 0.5, 0.5, 0.5], ["Zn", "2g", 0, 0.5, 0.6457], ["Zn", "2g", 0, 0.5, 0.8773], ["In", "1d", 0, 0, 0.5]], "relaxed_in": "r²SCAN", "starting_structure": "a calculated one from the Alexandria database"}, "ground_state": {"method": "r²SCAN", "program": "dft", "energy_above_hull_meV_per_atom": 7, "magnetic_order": "none"}, "notes_on_the_results": {"notes": ["The density of states is averaged over much less than 0.1 eV, and a mean over that range differs from it.", "In μΩ cm, the resistivity is 1207 times the transport coupling, λ_tr, over the square of the plasma energy in eV, times 0.98 for how fully 300 K excites the phonons, and times 0.90 for the rest: the current favours the states that scatter least, and the bands change within kT of the Fermi level. The rise with temperature and the value at 77 K are by Ziman's formula, which at 77 K lay 10 to 80% above the full Boltzmann equation in our tests.", "The wire is a square one along a, the best of three directions at right angles, whose walls scatter every electron diffusely. Wires in other directions may differ: in our two tests on cubic metals, they gave up to 7% more in NiAl, and about twice as much in ReO₃.", "The mean free path isn't scaled to the converged plasma energy, and its convergence with the mesh for the Fermi surface wasn't checked. With an eighth of the points on the mesh for the Fermi surface, the resistivity comes out within 1%, and the wire's differs by under 1%. The full mesh's density of states is within 3% of the converged one. The phonons' own mesh wasn't refined. At q = (0, 0, 0.5), q = (0.5, 0, 0.5) and q = (0.5, 0.5, 0.5) in the reciprocal axes of the cell that is given, where a distortion would double the primitive cell, the phonons are merely interpolated, so an instability there could be missed."]}, "run_times": {"this_property": ["r²SCAN single point, 2 runs (10 atoms): 10 s (64 k-points) and 28 s (432 k-points) on 4 vCPUs (Intel Xeon).", "r²SCAN relaxation (10 atoms, 196 k-points, 2 steps): 6 s on 16 vCPUs (Intel Xeon).", "r²SCAN DFPT electron–phonon coupling with its ground state, Boltzmann resistivity and Eliashberg equations (10 atoms, 216 k-points, 8-point q-mesh, 4,096-point fine k- and q-mesh): 52 min on 60 vCPUs (Intel Xeon).", "Together these used 52 vCPU-hours."]}}